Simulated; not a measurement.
{"formula": "LiAu6In", "space_group": "P-6m2", "property": "relaxed structure and formation energy", "method": {"name": "r²SCAN", "program": "dft", "known_error": "On alloys and other crystals with few anions or none in our tests, it missed measured formation enthalpies by 0.05 eV per atom and volumes by 1.5% on average. Its competing phases and elements may have used any of our builds. Put on one zero, their energies agreed within 0.13 meV per atom in nine of ten, but about one magnetic run in fifty ended in another state."}, "notes": ["A learned potential took the relaxation's first steps, and DFT finished it. No distortion of lower symmetry was looked for, except any that an order of spins or orbitals brings, so the crystal may be unstable against one.", "The values with spin–orbit coupling rest on a further run, with no atom moved. All the others leave it out.", "The hull is built from a list of measured and predicted phases of these elements, in the same method. Most of those were relaxed by a learned potential and then loosely by DFT, which in a few left the potential's cell as it was.", "In our tests the cohesive energies of 22 transition metals missed by 0.4 eV per atom on average, and a compound carries its elements' errors in proportion.", "The states at the Fermi level are averaged over about 0.1 eV.", "A label such as Au1 counts that element's sites, in the structure's order.", "The formation energy is relative to bcc Li, fcc Au and tetragonal In.", "Our list of phases has no other structure of this formula, so none was compared."], "structure": {"cell": {"a": 5.805, "c": 4.787}, "sites": [["Li", "1a", 0, 0, 0], ["Au", "3j", 0.5008, 0.4992, 0], ["Au", "3k", 0.8361, 0.1639, 0.5], ["In", "1d", "1/3", "2/3", 0.5]], "relaxed_in": "r²SCAN", "before_relaxation": {"source": "a calculated one from the Alexandria database", "space_group": "P-6m2", "cell": {"a": 5.852, "c": 4.85}, "sites": [["Li", "1a", 0, 0, 0], ["Au", "3j", 0.5007, 0.4993, 0], ["Au", "3k", 0.8354, 0.1646, 0.5], ["In", "1d", "1/3", "2/3", 0.5]]}}, "values": {"formation_energy_eV_per_atom": -0.249, "energy_above_hull_meV_per_atom": 5, "cohesive_energy_eV_per_atom": 3.31, "band_gap_eV": 0.0, "states_at_fermi_level_per_eV_per_atom": 0.26, "unenhanced_sommerfeld_coefficient_mJ_per_K2_per_mol_of_atoms": 0.61, "density_g_per_cm3": 15.49, "volume_Å3_per_atom": 17.46, "magnetic_order": "none", "formation_energy_with_spin_orbit_eV_per_atom": -0.249, "band_gap_with_spin_orbit_eV": 0.0, "states_at_fermi_level_with_spin_orbit_per_eV_per_atom": 0.27, "dimensions_of_bonding": 3, "is_polar": false, "nearest_neighbours_Å": {"Au–Au": 2.85, "Au–In": 2.9, "Li–Au": 2.9}, "neighbours": {"Li": "12 Au (6 at 2.90 and 6 at 2.91 Å) [anticuboctahedron]", "Au1": "8 Au (2 at 2.89, 2 at 2.92 and 4 at 2.93 Å), 2 Li at 2.90 Å and 2 In at 2.93 Å [anticuboctahedron]", "Au2": "8 Au (2 at 2.85, 4 at 2.93 and 2 at 2.95 Å), 2 In at 2.90 Å and 2 Li at 2.91 Å [anticuboctahedron]", "In": "12 Au (6 at 2.90 and 6 at 2.93 Å) [anticuboctahedron]"}, "lowest_mixture_of_other_formulas": [{"formula": "LiAu5", "space_group": "Cmmm", "share_of_atoms": 0.75, "formation_energy_eV_per_atom": -0.246, "structure_is_from": "Alexandria"}, {"formula": "AuIn", "space_group": "Cmcm", "share_of_atoms": 0.25, "formation_energy_eV_per_atom": -0.28, "structure_is_from": "our own calculations"}], "energy_above_that_mixture_meV_per_atom": 5}, "notes_on_the_results": {"notes": ["The relaxed crystal is itself among the listed phases, one from Alexandria.", "No lower state came from starting with parallel spins."]}, "run_times": {"relaxation_and_ground_state": ["The learned potential PET-MAD, first guess at the structure, which DFT may not use (8 atoms): 13 s on 4 vCPUs (AMD EPYC).", "r²SCAN single point, 5 runs (8 atoms): from 9 s (252 k-points, light settings) to 24 s (252 k-points, spin-polarised, light settings) on 4 vCPUs (Intel Xeon), summing to 89 s.", "r²SCAN relaxation (8 atoms, 392 k-points, 5 steps): 25 s on 4 vCPUs (Intel Xeon).", "r²SCAN relaxation (8 atoms, 810 k-points, 7 steps): 13 s on 16 vCPUs (Intel Xeon).", "r²SCAN single point with band energies (8 atoms, 392 k-points, bands at 152 k-points): 30 s on 4 vCPUs (Intel Xeon).", "r²SCAN single point with density of states (8 atoms, 150 k-points, 1,200-point k-mesh for the density of states): 20 s on 4 vCPUs (Intel Xeon).", "r²SCAN+SOC single point with density of states (8 atoms, 150 k-points, 1,200-point k-mesh for the density of states): 27 s on 16 vCPUs (Intel Xeon).", "Together these used 22 vCPU-minutes."]}}